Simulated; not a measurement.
{"formula": "AgCuHgSiS4", "space_group": "I-4", "property": "point defect", "of": {"defect": "Cu vacancy"}, "method": {"name": "r²SCAN supercell at one k-point, searched from several starting structures in PBEsol, corrected for its size, and set against HSE06's band edges", "program": "VASP 6.6.1, with our DFT code for the band edges and the permittivity, and pydefect 0.10.1 for the correction", "known_error": "This sort of defect wasn't checked systematically, but donors' levels deeper than 0.1 eV were 0.4 eV from measured ones on average, and anion vacancies' 0.6 eV; formation energies were 0.5 eV off for Schottky and Frenkel pairs, nearly all in halides, and a like calculation of neutral oxygen vacancies was 0.8 eV off."}, "notes": ["Charges from +1 to −1 were calculated, in a supercell of 48 atoms whose images lie 10.3 Å apart. There, at one mean-value k-point, away from Γ, VASP relaxed seven defect structures with PBEsol, and then, with r²SCAN, the best at each charge that the defect held. A relaxation stops, often at its first step in the second functional, once it is predicted to gain under 4 meV more in the first or 8 meV in the second, and that gain is counted. One that runs out of steps may have up to 50 meV left. The size correction (after Kumagai and Oba) uses a static permittivity of 10.4 to 15.5 by axis.", "The remaining notes are on the crystal's structure and ground state.", "r²SCAN puts Cu's and Ag's filled d levels too high, so such a compound's gap is typically 0.6 to 1.1 eV too narrow, and can close."], "structure": {"cell": {"a": 5.574, "c": 10.657}, "sites": [["Ag", "2a", 0, 0, 0], ["Cu", "2b", 0, 0, 0.5], ["Hg", "2c", 0, 0.5, 0.25], ["Si", "2d", 0, 0.5, 0.75], ["S", "8g", 0.197, 0.2662, 0.6277]], "relaxed_in": "r²SCAN", "starting_structure": "a calculated one from the Open Quantum Materials Database"}, "values": {"host_band_gap_eV": 1.46, "stable_charges": [0, -1], "transition_levels": [{"charges": "0/-1", "above_valence_band_eV": 0.06, "below_conduction_band_eV": 1.4, "kind": "shallow acceptor"}], "formation_energy_with_fermi_level_at_valence_band_top_eV": {"+1": 1.34, "0": 0.97, "-1": 1.03}, "formation_energy_with_fermi_level_in_mid_gap_eV": 0.3, "growth_for_these_energies": {"favours_the_defect": "most", "chemical_potentials_from_elements_at_0_K_eV": {"Cu": -0.38}, "in_equilibrium_with": ["the phases into which the crystal would decompose, in its place", "solid Cu₂HgSiS₄ from the Materials Project", "solid HgS from the Materials Project", "solid SiS₂ from the Materials Project", "solid Cu₃SiS₄ from Alexandria"]}, "opposite_growth": {"chemical_potentials_from_elements_at_0_K_eV": {"Cu": -0.34}, "in_equilibrium_with": ["the phases into which the crystal would decompose, in its place", "elemental Hg", "solid Cu₂HgSiS₄ from the Materials Project", "solid Cu₃SiS₄ from Alexandria"], "adds_to_formation_energy_eV": 0.04}}, "ground_state": {"method": "r²SCAN", "program": "our DFT code", "energy_above_hull_meV_per_atom": 7, "magnetic_order": "none"}, "notes_on_the_results": {"notes": ["Aligned by the mean electrostatic potential, HSE06's valence-band top lies 0.65 eV below r²SCAN's, and its conduction-band bottom 0.20 eV above r²SCAN's, whose gap is 0.62 eV with the supercell's settings. These values leave out spin–orbit coupling, which narrows the ground state's gap by 0.03 eV. Unless it is said below, a deep level stays put while those edges move, so its depth changes by that edge's shift.", "The level (0/−1) is shallow: no deeper state of its hole was found by a search that began in PBEsol, and a hydrogen-like model with a calculated band mass of 0.84 free-electron masses binds it by roughly 0.062 eV. No positive state was found to be stable in the gap (though the crossing (+1/−1) lies only 0.15 eV inside the valence band).", "At a charge of −1, its 4 nearest S (at first 2.29 Å away) move about 0.05 Å inwards.", "At a charge of +1 it or the atoms near it can rearrange, but the best such structure that was found misses being stable by 0.37 eV where it comes nearest: its 4 nearest S (at first 2.29 Å away) move by up to 0.5 Å inwards, and two S have formed a bond of 2.12 Å.", "These energies put the crystal 7 meV per atom above its competing phases of other formulas, which is within the functional's error, so it is taken as level with them, which narrows the chemical potentials' range or fixes them.", "With the Fermi level less than 0.43 eV below the conduction-band bottom its energy is below zero, so it would form until it had pushed the Fermi level back."]}, "run_times": {"this_property": ["Our DFT code, r²SCAN single point (8 atoms, 4×4×4 k-mesh): 6 s on 4 vCPUs (AMD EPYC).", "Our DFT code, HSE06 single point with band energies (8 atoms, 5×5×5 k-mesh, bands at 2 k-points): 60 s on 16 vCPUs (AMD EPYC).", "Our DFT code, r²SCAN single point with band energies (8 atoms, 128 k-points, bands at 4 k-points): 11 s on 4 vCPUs (AMD EPYC).", "Our DFT code, r²SCAN DFPT Γ-point phonons, permittivity and Born charges with their ground state (8 atoms, 245 k-points, 980-point k-mesh for the density and further k-points of its own for the field's response): 62 s on 16 vCPUs (AMD EPYC).", "pydefect, finite-size charge corrections, 6 runs: 2 to 3 s each on 4 vCPUs, summing to 13 s.", "Its runs, timed or not, include those on the perfect crystal, and any on an element, but not those behind its hull of competing phases."]}}